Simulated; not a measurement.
{"formula": "Ga2Ge2O7", "space_group": "C2/m", "property": "surface energy and band edges", "of": {"face": "(1 0 0)", "termination": "half a plane of Ge2O4, with O at 1.07 Å beneath it as cut"}, "method": {"name": "r²SCAN on a slab", "program": "dft"}, "notes": ["The cut leaves half of one plane on each side, and a face that ends in a whole plane can have very different values.", "The cut breaks 14.5 Ge–O (1.76 to 2.19 Å) and 9.7 Ga–O (1.93 to 2.06 Å) bonds per nm², for the two new faces together.", "The slab is bare and stoichiometric. A learned potential (PET-OMat) chose its cut and starting positions, from which r²SCAN relaxed it.", "The remaining notes are on the crystal's structure and ground state.", "The gap in r²SCAN is typically 20 to 30% too narrow, by our tests."], "caution": "Some of these results are doubtful; see the notes after them.", "values": {"surface_energy_J_per_m2": null, "ionisation_energy_eV": null, "electron_affinity_eV": null}, "structure": {"cell": {"a": 6.114, "b": 8.454, "c": 4.888, "beta": 101.78}, "sites": [["Ga", "4g", 0, 0.309, 0], ["Ge", "4i", 0.2488, 0, 0.3944], ["O", "2c", 0, 0, 0.5], ["O", "4i", 0.4291, 0, 0.7354], ["O", "8j", 0.2362, 0.1771, 0.2017]], "relaxed_in": "r²SCAN", "starting_structure": "a calculated one from the Open Quantum Materials Database", "slab": {"atoms": 44, "thickness_A": 12.0, "surface_cell": {"a": 4.89, "b": 8.45, "gamma": 90.0}}}, "ground_state": {"method": "r²SCAN", "program": "dft", "energy_above_hull_meV_per_atom": 82, "magnetic_order": "none"}, "notes_on_the_results": {"notes": ["More than 3.5 Å below the face, neighbouring atoms move 0.5 Å against each other as the slab relaxes, so it may no longer be a piece of this crystal. So its figures are unreliable, and none is given as a value.", "The remaining notes are on the crystal's structure and ground state.", "Another structure of this formula, one built by analogy in space group C2/c, lies 47 meV per atom below the crystal."], "on_the_method": {"known_error": "None applies, since it gives no value."}}, "run_times": {"this_property": ["The learned potential PET-OMat, first guess at the structure, which DFT may not use (11 atoms): 14 s on 4 vCPUs (Intel Xeon).", "The learned potential PET-OMat, screening and relaxations of candidate slabs, 3 runs (at most 128 atoms): from 1.7 min (1 face) to 18 min (14 faces) on 16 vCPUs (AMD EPYC), summing to 21 min.", "r²SCAN relaxation in a fixed cell, 6 runs (cell with vacuum): from 9 s (33 atoms, 12 k-points, 6 steps) to 33 s (55 atoms, 16 k-points, 8 steps) on 16 vCPUs (AMD EPYC), summing to 2.0 min.", "r²SCAN single point, 6 runs (cell with vacuum): from 10 s to 21 s (both of those: 33 atoms, 20 k-points) on 16 vCPUs, summing to 96 s.", "r²SCAN single point, 5 runs: from 8 s (11 atoms, 135 k-points) to 16 s (33 atoms, 9 k-points, cell with vacuum) on 4 vCPUs (AMD EPYC), summing to 54 s.", "r²SCAN single point with band energies, 2 runs (55 atoms, 20 k-points, cell with vacuum): 34 s (bands at 38 k-points) and 46 s (bands at 29 k-points) on 16 vCPUs.", "r²SCAN single point with band energies, 2 runs (11 atoms, bands at 1 k-point): 5 s (48 k-points) and 5 s (75 k-points) on 4 vCPUs (AMD EPYC).", "HSE06 single point with band energies (11 atoms, 48 k-points, bands at 4 k-points): 11 s on 16 vCPUs (AMD EPYC).", "HSE06 single point, 2 runs (33 atoms, cell with vacuum): 22 s (6 k-points) and 54 s (9 k-points) on 16 vCPUs.", "Together these used 7.5 vCPU-hours.", "These runs were for 4 cuts of its faces together."]}}